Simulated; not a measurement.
{"material": "amorphous SiO₂/largely crystalline HfO₂ with an oxide layer of 75% Sn and 25% Ag", "family": "dipole layers between amorphous silica and largely crystalline hafnia", "design": {"dopant": "Sn", "codopant": "Ag", "share": 25}, "added_cations_1e14_per_cm2": {"Ag": 1.81, "Sn": 5.44}, "method": "Learned potentials made this structure. NEP89 quenched the two films, and PET-MAD relaxed them, and then, with every mass set to 25 u, melted the middle of the stack at 5000 K, held it at 3200 K for 4.5 ps, cooled it to 1400 K in 9 ps and then to 100 K, and relaxed it. r²SCAN at 500 eV (PAW, Γ point, dipole correction) then relaxed it for up to 12 steps, towards 0.12 eV/Å. Atoms tagged 0 stayed where the potentials put them, and those tagged 2 moved as one body. The undoped stacks' and crystalline oxides' values were calculated beforehand in the DFT code, with the same PAW files. A threshold shift is the vacuum step of a blank, which is the same stack with a layer of HfO₂, less this stack's.", "check_against_measurements": "This method missed its check: for six elements, differences between mean shifts were 0.32 V off, where 0.25 was allowed and predicting no change gives 0.44. That supports a large change's direction, and not its size. The other quantities are unchecked. No measured shift was compared for Ag. No measured shift was compared for Sn.", "limits": "There is no silicon channel, gate metal or fixed charge, and the layer was put at the interface by hand. The potentials have no explicit long-range electrostatics. PET-MAD's energies favour large dipoles more than r²SCAN's do, so it probably exaggerates differences between layers. The slab's free faces can set its gap. The melt's height is fixed by an assumed volume for each oxide, which the added thickness mostly repeats.", "note": "This is one small glass. Its step scatters from glass to glass by 0.6 to 1.2 V, depending on the layer, so only the mean of many is a prediction. A state's shares are as the DFT code divides it among the atoms, and another division would give other shares.", "zero_of_the_shifts": "The blank only adds HfO₂ to HfO₂, which should shift nothing, yet its vacuum step lies 0.26 ± 0.05 V from that of the stack with no layer, for an unknown cause. So the zero of these shifts is unsure by about that much, and those from the blank were mostly more negative than the measured ones. This layer's mean shift is negative from the blank and positive from the stack with no layer, so the calculation doesn't show which way it moves a threshold.", "threshold_shift_of_all_cells_V": {"mean": -0.268, "standard_error": 0.071, "cells": 116, "mean_from_the_stack_with_no_layer": 0.018}, "r2SCAN": {"vacuum_step_hafnia_less_silica_eV": 0.142, "slab_gap_eV": 1.953, "highest_filled_state_shares": {"O": 0.47, "Si": 0.0, "Hf": 0.03, "Sn": 0.01, "Ag": 0.5}, "lowest_empty_state_shares": {"O": 0.58, "Si": 0.03, "Hf": 0.05, "Sn": 0.25, "Ag": 0.09}, "threshold_shift_V": -1.026, "largest_force_left_eV_per_angstrom": 0.119, "dopants": {"Ag": {"effective_coordination_number": 3.03, "oxygen_bond_angstrom": 2.285, "share_of_its_oxygens_on_Si": 0.33, "share_of_its_oxygens_on_Hf": 0.83}, "Sn": {"effective_coordination_number": 4.56, "oxygen_bond_angstrom": 1.993, "share_of_its_oxygens_on_Si": 0.26, "share_of_its_oxygens_on_Hf": 0.7}}, "Si_O_Si_bridges": 42, "oxygens_on_one_Si": 11, "O_O_bonds": 0}, "structure_from_the_learned_potentials": {"cell_angstrom": [10.5, 10.5, 29.0], "elements": "O Si O O O O Si O O O Si O O Si O O Si Si Si O O Si O O O Si Si O Si O O O Si O O Si Si O O Si O Si O Si O O O O Si Si O O Si O O Si O O Si O O O O O O O Si O O O Si O O O Hf O O O O O Hf O O Hf O O Hf O O O Hf O O O Hf O O O Hf O Hf O O O O O O O O O O O Hf O O Hf Hf Hf O O Hf O O Hf Hf Hf Hf Hf Hf Hf O O O Hf Hf Hf O O O O O O Hf O O O O Sn O O Ag O Sn Sn O O O Sn O O Sn O O Ag Sn", "tags": "010010001011001101110100101100110100100110001000000100100001011101101111112212221112112212212112212111222112122222112122222121222111111121111212111111111111111111111", "positions_angstrom": [[7.891, 5.193, 6.34], [0.152, 2.144, 10.977], [6.822, 0.282, 8.07], [1.609, 0.13, 8.021], [1.796, 2.015, 10.306], [0.536, 1.276, 5.899], [8.693, 3.921, 7.004], [8.406, 7.182, 8.041], [3.452, 1.06, 12.055], [0.491, 7.145, 7.934], [9.098, 4.691, 10.105], [7.705, 1.589, 9.951], [2.058, 3.404, 5.39], [9.74, 7.282, 8.98], [9.889, 6.084, 10.042], [7.136, 9.408, 10.097], [4.563, 2.6, 8.279], [4.085, 8.703, 10.533], [3.773, 5.07, 11.69], [7.76, 4.885, 10.93], [5.439, 8.671, 7.773], [3.538, 5.486, 14.659], [3.94, 5.146, 5.252], [1.858, 6.798, 5.661], [3.226, 5.522, 10.204], [4.308, 0.776, 5.95], [6.835, 5.21, 12.225], [6.027, 9.644, 17.283], [6.03, 9.64, 8.924], [7.02, 7.79, 5.867], [4.133, 8.917, 12.106], [9.01, 10.448, 11.563], [7.302, 1.797, 8.336], [9.926, 8.651, 9.828], [4.41, 7.724, 5.506], [0.564, 7.515, 6.338], [10.03, 9.166, 11.373], [9.622, 7.086, 5.71], [4.414, 2.258, 5.201], [3.259, 2.284, 11.105], [9.131, 6.206, 14.748], [1.221, 1.483, 8.823], [6.127, 2.892, 8.377], [3.434, 6.524, 5.988], [5.358, 4.841, 11.679], [3.928, 3.719, 7.324], [5.436, 10.142, 5.593], [4.317, 1.161, 7.542], [8.194, 6.815, 6.461], [3.628, 3.622, 5.735], [8.135, 2.38, 7.052], [3.383, 5.847, 13.043], [0.884, 2.815, 6.319], [3.536, 6.479, 7.597], [10.27, 1.353, 9.567], [1.424, 10.497, 6.399], [8.848, 4.271, 8.565], [2.868, 0.084, 5.662], [5.616, 8.594, 6.157], [10.056, 3.617, 10.878], [0.703, 9.109, 6.08], [6.921, 6.766, 12.695], [3.007, 3.635, 11.921], [4.677, 10.025, 9.765], [10.112, 3.799, 6.231], [4.132, 2.548, 9.809], [3.585, 6.786, 9.218], [1.507, 2.741, 7.836], [4.961, 7.382, 9.96], [9.678, 7.964, 12.376], [7.519, 0.27, 10.969], [2.733, 8.117, 9.743], [5.857, 1.433, 14.895], [0.495, 0.292, 15.12], [9.988, 0.624, 22.269], [8.241, 10.008, 21.982], [9.984, 0.899, 20.176], [6.489, 9.686, 23.794], [8.239, 7.284, 21.79], [8.236, 2.034, 21.783], [9.902, 4.599, 18.633], [1.147, 3.606, 19.267], [6.398, 5.95, 20.139], [4.738, 8.538, 23.371], [9.944, 5.93, 20.202], [4.557, 6.487, 15.345], [1.237, 8.54, 23.375], [1.237, 4.761, 21.985], [6.922, 3.991, 16.377], [4.737, 10.009, 21.98], [8.237, 3.285, 23.369], [6.525, 0.927, 19.866], [8.238, 4.759, 21.983], [7.945, 3.792, 19.305], [8.164, 7.489, 19.726], [2.989, 1.993, 23.738], [2.992, 7.244, 23.747], [3.118, 0.178, 14.38], [6.488, 5.873, 22.274], [4.103, 8.903, 18.583], [0.37, 6.355, 16.089], [8.241, 9.398, 14.616], [4.735, 4.761, 21.983], [6.484, 7.245, 23.742], [6.487, 1.993, 23.736], [9.699, 2.481, 18.214], [6.52, 8.589, 19.872], [4.734, 7.285, 21.787], [2.971, 6.509, 20.086], [4.735, 2.034, 21.782], [9.984, 1.992, 23.741], [1.237, 10.01, 21.982], [2.987, 0.624, 22.268], [1.234, 7.287, 21.792], [8.287, 6.178, 18.125], [8.267, 1.86, 19.639], [8.239, 8.537, 23.373], [1.24, 1.648, 19.453], [2.986, 9.686, 23.795], [1.234, 2.037, 21.785], [4.736, 3.285, 23.368], [9.989, 9.684, 23.798], [9.985, 7.242, 23.751], [1.016, 7.461, 19.632], [9.987, 5.875, 22.276], [9.985, 1.682, 16.349], [1.236, 3.288, 23.371], [6.489, 0.622, 22.267], [2.986, 5.876, 22.275], [4.807, 10.393, 13.281], [5.493, 9.164, 14.761], [1.152, 0.981, 17.485], [4.429, 1.362, 17.358], [6.56, 5.035, 18.288], [4.861, 7.435, 19.695], [4.833, 0.248, 18.864], [6.487, 4.434, 23.796], [0.038, 8.245, 16.119], [8.297, 0.853, 16.775], [1.532, 8.999, 18.609], [5.378, 6.696, 17.863], [9.987, 4.433, 23.799], [4.698, 8.161, 16.496], [2.986, 4.434, 23.798], [6.436, 0.452, 12.142], [0.796, 6.169, 18.024], [9.85, 4.582, 16.573], [8.296, 7.71, 13.707], [4.964, 3.881, 17.94], [2.848, 8.507, 16.102], [1.122, 3.7, 14.013], [9.771, 8.505, 19.737], [1.37, 9.587, 16.732], [5.103, 2.853, 16.189], [3.948, 3.907, 14.931], [3.053, 0.833, 19.957], [0.508, 1.865, 12.51], [1.504, 0.303, 13.356], [1.95, 5.592, 15.139], [1.006, 9.731, 11.778], [8.368, 4.331, 15.071], [9.575, 2.792, 14.736], [7.266, 4.248, 13.442], [3.17, 4.436, 19.006], [6.916, 10.397, 15.704]]}, "structure_after_r2SCAN": {"cell_angstrom": [10.5, 10.5, 29.0], "elements": "O Si O O O O Si O O O Si O O Si O O Si Si Si O O Si O O O Si Si O Si O O O Si O O Si Si O O Si O Si O Si O O O O Si Si O O Si O O Si O O Si O O O O O O O Si O O O Si O O O Hf O O O O O Hf O O Hf O O Hf O O O Hf O O O Hf O O O Hf O Hf O O O O O O O O O O O Hf O O Hf Hf Hf O O Hf O O Hf Hf Hf Hf Hf Hf Hf O O O Hf Hf Hf O O O O O O Hf O O O O Sn O O Ag O Sn Sn O O O Sn O O Sn O O Ag Sn", "tags": "010010001011001101110100101100110100100110001000000100100001011101101111112212221112112212212112212111222112122222112122222121222111111121111212111111111111111111111", "positions_angstrom": [[7.891, 5.193, 6.34], [0.081, 2.142, 10.949], [6.822, 0.282, 8.07], [1.609, 0.13, 8.021], [1.748, 2.004, 10.301], [0.536, 1.276, 5.899], [8.693, 3.921, 7.004], [8.406, 7.182, 8.041], [3.437, 1.054, 11.975], [0.491, 7.145, 7.934], [9.051, 4.708, 10.103], [7.682, 1.595, 9.952], [2.058, 3.404, 5.39], [9.74, 7.282, 8.98], [9.881, 6.081, 10.042], [7.124, 9.4, 10.097], [4.563, 2.6, 8.279], [4.009, 8.724, 10.496], [3.619, 5.085, 11.578], [7.67, 4.938, 10.838], [5.439, 8.671, 7.773], [3.288, 5.368, 14.487], [3.94, 5.146, 5.252], [1.858, 6.798, 5.661], [3.045, 5.546, 10.113], [4.308, 0.776, 5.95], [6.67, 5.226, 12.089], [5.719, 9.457, 17.18], [6.03, 9.64, 8.924], [7.02, 7.79, 5.867], [3.993, 8.936, 12.062], [8.982, 10.472, 11.539], [7.302, 1.797, 8.336], [9.884, 8.662, 9.802], [4.41, 7.724, 5.506], [0.564, 7.515, 6.338], [9.952, 9.151, 11.356], [9.622, 7.086, 5.71], [4.414, 2.258, 5.201], [3.215, 2.295, 11.074], [8.876, 6.082, 14.555], [1.221, 1.483, 8.823], [6.127, 2.892, 8.377], [3.434, 6.524, 5.988], [5.207, 4.88, 11.494], [3.928, 3.719, 7.324], [5.436, 10.142, 5.593], [4.317, 1.161, 7.542], [8.194, 6.815, 6.461], [3.628, 3.622, 5.735], [8.135, 2.38, 7.052], [3.204, 5.863, 12.908], [0.884, 2.815, 6.319], [3.536, 6.479, 7.597], [10.236, 1.383, 9.51], [1.424, 10.497, 6.399], [8.848, 4.271, 8.565], [2.868, 0.084, 5.662], [5.616, 8.594, 6.157], [9.968, 3.613, 10.901], [0.703, 9.109, 6.08], [6.749, 6.768, 12.594], [2.899, 3.643, 11.843], [4.669, 10.025, 9.745], [10.112, 3.799, 6.231], [4.09, 2.558, 9.784], [3.498, 6.813, 9.195], [1.507, 2.741, 7.836], [4.865, 7.375, 9.962], [9.513, 7.959, 12.328], [7.481, 0.277, 10.967], [2.672, 8.173, 9.658], [5.676, 1.312, 14.765], [0.252, 0.132, 14.957], [9.583, 0.463, 22.021], [7.835, 9.847, 21.734], [9.59, 0.762, 19.92], [6.083, 9.525, 23.546], [7.834, 7.124, 21.542], [7.83, 1.874, 21.535], [9.54, 4.469, 18.392], [0.781, 3.516, 19.092], [6.003, 5.789, 19.9], [4.332, 8.378, 23.124], [9.531, 5.79, 19.952], [4.284, 6.355, 15.214], [0.831, 8.379, 23.127], [0.831, 4.601, 21.737], [6.603, 3.844, 16.162], [4.332, 9.848, 21.732], [7.832, 3.125, 23.121], [6.137, 0.781, 19.655], [7.833, 4.599, 21.735], [7.574, 3.62, 19.034], [7.749, 7.358, 19.491], [2.583, 1.832, 23.491], [2.587, 7.084, 23.499], [3.016, 0.308, 14.332], [6.082, 5.712, 22.026], [3.709, 8.751, 18.325], [0.101, 6.232, 15.872], [7.979, 9.39, 14.504], [4.33, 4.6, 21.736], [6.079, 7.084, 23.494], [6.081, 1.833, 23.489], [9.41, 2.389, 17.978], [6.091, 8.441, 19.69], [4.328, 7.125, 21.539], [2.569, 6.343, 19.838], [4.33, 1.874, 21.535], [9.578, 1.831, 23.494], [0.832, 9.849, 21.734], [2.582, 0.463, 22.02], [0.829, 7.127, 21.545], [7.913, 6.03, 17.863], [7.882, 1.685, 19.357], [7.834, 8.377, 23.125], [0.856, 1.559, 19.286], [2.581, 9.525, 23.547], [0.828, 1.876, 21.537], [4.331, 3.125, 23.121], [9.584, 9.524, 23.55], [9.579, 7.082, 23.503], [0.61, 7.287, 19.425], [9.582, 5.715, 22.029], [9.64, 1.461, 16.208], [0.83, 3.127, 23.123], [6.084, 0.462, 22.019], [2.581, 5.715, 22.028], [4.708, 10.426, 13.222], [5.25, 9.06, 14.647], [0.801, 0.803, 17.33], [4.172, 1.21, 17.149], [6.206, 4.907, 18.07], [4.446, 7.273, 19.463], [4.455, 0.093, 18.692], [6.081, 4.273, 23.549], [-0.317, 8.111, 15.906], [7.962, 0.678, 16.836], [1.191, 8.799, 18.412], [5.047, 6.58, 17.647], [9.581, 4.272, 23.551], [4.351, 8.047, 16.308], [2.58, 4.273, 23.551], [6.372, 0.446, 12.102], [0.446, 6.019, 17.802], [9.564, 4.481, 16.325], [8.119, 7.685, 13.646], [4.592, 3.786, 17.664], [2.503, 8.409, 15.794], [0.808, 3.572, 13.996], [9.36, 8.352, 19.448], [1.038, 9.418, 16.574], [4.801, 2.718, 15.981], [3.691, 3.778, 14.692], [2.66, 0.686, 19.721], [0.441, 1.814, 12.469], [1.399, 0.23, 13.325], [1.692, 5.438, 14.943], [0.945, 9.654, 11.754], [8.085, 4.189, 14.902], [9.192, 2.565, 14.616], [7.028, 4.184, 13.26], [2.807, 4.248, 18.744], [6.637, 10.254, 15.674]]}, "run_times": ["melt and quench of 2 cells with the learned potential PET-MAD, 64 runs (165 atoms): 2,189 to 5,012 s each on 4 vCPUs (AMD EPYC, Intel Xeon).", "r²SCAN relaxation, 127 runs (165 atoms): 136 to 1,533 s each on 16 vCPUs (AMD EPYC, Intel Xeon).", "HSE06 single point, 4 runs (165 atoms): 758 to 1,166 s each on 16 vCPUs (Intel Xeon)."]}